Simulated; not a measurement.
{"formula": "BaCoO2", "space_group": "P3_121", "property": "band gap", "method": {"name": "HSE06, without phonons or spin–orbit coupling", "program": "dft", "known_error": "In our tests on 44 magnetic insulators of 3d metals, HSE06 missed the measured gap, mostly an edge of absorption, by 0.7 eV on average, and was usually too wide."}, "notes": ["Whether the gap is direct is judged in the zone of the magnetic cell, which is twice as large as the crystal's primitive cell and folds its bands.", "Excitations within a partly filled d shell can absorb light far below this gap.", "The remaining notes are on the crystal's structure and ground state.", "r²SCAN+U can choose the wrong magnetic order, or give one to a crystal that really has none."], "values": {"band_gap_eV": 2.76, "gap_type": "direct", "least_direct_gap_eV": 2.76, "sizes_of_the_largest_moments_within_atomic_spheres_μB": {"Co": 2.4}}, "structure": {"cell": {"a": 5.886, "c": 6.731}, "sites": [["Ba", "3a", 0.346, 0, "1/3"], ["Co", "3b", 0.4151, 0, "5/6"], ["O", "6c", 0.1259, 0.7, 0.9589]], "relaxed_in": "r²SCAN+U (U = 2.3 eV on Co)", "starting_structure": "a calculated one from the Materials Project"}, "ground_state": {"method": "r²SCAN+U", "program": "dft", "energy_above_hull_meV_per_atom": 0, "band_gap_eV": 1.91, "magnetic_order": "antiferromagnetic"}, "run_times": {"this_property": ["HSE06 single point (24 atoms, 36 k-points, spin-polarised): 6.2 min on 16 vCPUs (Intel Xeon)."]}}